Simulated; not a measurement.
{"formula": "Ba2YFeO5", "space_group": "Cmc2_1", "property": "relaxed structure and formation energy", "method": {"name": "r²SCAN+U (U = 2.5 eV on Fe)", "program": "dft", "known_error": "On oxides and halides with a U in our tests, it missed measured formation enthalpies by 0.03 eV per atom and volumes by 1% on average. Its competing phases and elements may have used any of our builds. Put on one zero, their energies agreed within 0.13 meV per atom in nine of ten, but about one magnetic run in fifty ended in another state."}, "notes": ["A learned potential took the relaxation's first steps, and DFT finished it. No distortion of lower symmetry was looked for, except any that an order of spins or orbitals brings, so the crystal may be unstable against one.", "The hull is built from a list of measured and predicted phases of these elements, in the same method. Most of those were relaxed by a learned potential and then loosely by DFT, which in a few left the potential's cell as it was.", "The energies of the metals with a U, and of O₂, F₂ and Cl₂, each have a shift that is fitted to measured formation enthalpies.", "A label such as Ba1 counts that element's sites, in the structure's order.", "The formation energy is relative to bcc Ba, hcp Y (ferromagnetic in r²SCAN, unlike the real metal; the moments lower that metal by about 40 meV per Y atom), Fe's fitted energy and O₂'s fitted energy.", "Its gap is called direct or indirect in the zone of the magnetic cell, which is twice as large as the crystal's primitive cell and folds its bands.", "In our tests on oxides, the gap in r²SCAN with a U missed measured ones by 0.5 eV on average, and was about as often too wide as too narrow.", "r²SCAN+U can choose the wrong magnetic order, or give one to a crystal that really has none."], "values": {"formation_energy_eV_per_atom": -2.876, "energy_above_hull_meV_per_atom": 74, "band_gap_eV": 3.14, "gap_is_direct": false, "least_direct_gap_eV": 3.19, "density_g_per_cm3": 5.55, "volume_Å3_per_atom": 16.59, "magnetic_order": "antiferromagnetic", "kind_of_order_is_decided_in_this_method": true, "net_moment_μB_per_formula_unit": 0.0, "dimensions_of_bonding": 3, "is_polar": true, "nearest_neighbours_Å": {"Fe–O": 1.83, "Y–O": 2.15, "Ba–O": 2.69}, "neighbours": {"Ba1": "8 O at 2.70 to 3.23 Å", "Ba2": "8 O (7 at 2.69 to 2.96 and 1 at 3.37 Å) [1 more O at 3.87 Å]", "Y": "6 O at 2.15 to 2.47 Å [YO₆ octahedron, uneven bonds, angles 75 to 102°]", "Fe": "4 O (1 at 1.83, 1 at 1.93 and 2 at 1.94 Å) [FeO₄, with angles of 98, 102, 111 and 130°]", "O1": "2 Fe at 1.94 Å (130° apart), 1 Y at 2.47 Å and 2 Ba at 2.91 and 3.37 Å", "O2": "2 Y at 2.26 Å (102° apart) and 3 Ba (1 at 2.75 and 2 at 2.82 Å)", "O3": "1 Fe at 1.93 Å, 2 Y at 2.36 Å and 3 Ba (1 at 2.96 and 2 at 3.23 Å)", "O4": "1 Y at 2.15 Å and 4 Ba (2 at 2.70 and 2 at 2.71 Å)", "O5": "1 Fe at 1.83 Å and 4 Ba (2 at 2.69 and 2 at 2.75 Å)"}, "shortest_distances_of_other_pairs_Å": {"Y–Fe": 3.13, "Ba–Y": 3.47, "Ba–Fe": 3.51, "Ba–Ba": 3.53, "Y–Y": 3.53, "Fe–Fe": 3.53}, "lowest_mixture_of_other_formulas": [{"formula": "Ba6Y2Fe4O15", "space_group": "P2/c", "share_of_atoms": 0.75, "formation_energy_eV_per_atom": -2.765, "structure_is_from": "the Materials Project"}, {"formula": "BaY2O4", "space_group": "Pnma", "share_of_atoms": 0.194, "formation_energy_eV_per_atom": -3.67, "structure_is_from": "the Materials Project"}, {"formula": "BaO", "space_group": "Fm-3m", "share_of_atoms": 0.056, "formation_energy_eV_per_atom": -2.833, "structure_is_from": "the Materials Project"}], "energy_above_that_mixture_meV_per_atom": 68}, "structure": {"cell": {"a": 3.527, "b": 14.986, "c": 11.297}, "sites": [["Ba", "4a", 0, 0.1068, 0], ["Ba", "4a", 0, 0.1372, 0.3504], ["Y", "4a", 0, 0.2043, 0.6448], ["Fe", "4a", 0, 0.4525, 0.2395], ["O", "4a", 0, 0.0407, 0.6681], ["O", "4a", 0, 0.2895, 0.0196], ["O", "4a", 0, 0.327, 0.277], ["O", "4a", 0, 0.3463, 0.6701], ["O", "4a", 0, 0.4956, 0.8864]], "relaxed_in": "r²SCAN+U (U = 2.5 eV on Fe)", "before_relaxation": {"source": "a calculated one from the Alexandria database", "space_group": "Cmc2_1", "cell": {"a": 3.577, "b": 15.083, "c": 11.526}, "sites": [["Ba", "4a", 0, 0.1056, 0], ["Ba", "4a", 0, 0.1384, 0.3454], ["Y", "4a", 0, 0.2047, 0.6391], ["Fe", "4a", 0, 0.4511, 0.2375], ["O", "4a", 0, 0.0408, 0.6644], ["O", "4a", 0, 0.2893, 0.0154], ["O", "4a", 0, 0.3254, 0.2706], ["O", "4a", 0, 0.3468, 0.6663], ["O", "4a", 0, 0.4962, 0.8822]]}}, "notes_on_the_results": {"notes": ["Through its 8 O, Ba1 shares faces with 3 Ba, edges with 3 Ba, 3 Y and 2 Fe, and corners with 4 Ba, 3 Y and 2 Fe. Through its 8 O, Ba2 shares faces with 3 Ba, edges with 3 Ba, 3 Y and 2 Fe, and corners with 4 Ba, 3 Y and 1 Fe. Through its 6 O, Y shares edges with 6 Ba, 2 Y and 2 Fe, and corners with 6 Ba. Through its 4 O, Fe shares edges with 4 Ba and 2 Y, and corners with 3 Ba and 2 Fe (Fe–O–Fe 130°).", "The crystal lies 74 meV per atom above another structure of this formula, one from the Materials Project in space group P2_1/c. That structure has a formation energy of −2.950 eV per atom and 16.8 Å³ per atom, and is listed with 36 atoms in its primitive cell. On its own mesh of k-points, that structure's gap is 3.2 eV in r²SCAN+U (a full calculation may find another magnetic order, and a gap that differs by about 1 eV). The Materials Project or the COD lists a sample in that space group.", "Occupations of the d shells' natural orbitals, out of 1 for each spin, with U = 2.5 eV on Fe: Fe, majority 1.00 × 2, 0.99 × 3 and minority 0.26, 0.24, 0.19, 0.14, 0.12."]}, "run_times": {"relaxation_and_ground_state": ["The learned potential PET-OMat, first guess at the structure, which DFT may not use (18 atoms): 15 s on 4 vCPUs (AMD EPYC).", "r²SCAN+U single point, 9 runs: from 14 s (18 atoms, 24 k-points, light settings) to 50 s (36 atoms, 12 k-points, spin-polarised, light settings) on 4 vCPUs (AMD EPYC), summing to 4.5 min.", "r²SCAN+U single point, 10 runs (spin-polarised): from 14 s (36 atoms, 12 k-points, light settings) to 1.8 min (72 atoms, 24 k-points, light settings) on 16 vCPUs (AMD EPYC), summing to 6.7 min.", "r²SCAN+U relaxation, 2 runs (spin-polarised): 24 s (18 atoms, 40 k-points, 8 steps) and 45 s (36 atoms, 20 k-points, 5 steps) on 16 vCPUs.", "r²SCAN+U single point with band energies, 2 runs (36 atoms, 72 k-points, spin-polarised): 1.9 min (bands at 23 k-points) and 2.7 min (bands at 63 k-points) on 16 vCPUs (AMD EPYC).", "Together these used 3.6 vCPU-hours."]}}